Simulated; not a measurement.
{"formula": "La2Zr2O7", "space_group": "Cmc2_1", "property": "elastic stiffness", "method": {"name": "r²SCAN, from the stresses under small strains with the atoms relaxed, at 0 K", "program": "dft", "known_error": "In our tests of r²SCAN on semiconductors and insulators without moments, the bulk modulus was typically 6% from the measured one (167 crystals), and the shear modulus 4%, mostly too high (57)."}, "notes": ["The remaining notes are on the crystal's structure and ground state.", "The gap in r²SCAN is typically 20 to 30% too narrow, by our tests."], "caution": "Some of these results are doubtful; see the notes after them.", "structure": {"cell": {"a": 4.087, "b": 27.558, "c": 5.79}, "sites": [["La", "4a", 0, 0.0566, 0], ["La", "4a", 0, 0.2161, 0.4416], ["Zr", "4a", 0, 0.3423, 0.4534], ["Zr", "4a", 0, 0.4461, 0.9679], ["O", "4a", 0, 0.0415, 0.4389], ["O", "4a", 0, 0.1483, 0.9399], ["O", "4a", 0, 0.2849, 0.6849], ["O", "4a", 0, 0.2898, 0.195], ["O", "4a", 0, 0.3901, 0.7405], ["O", "4a", 0, 0.4114, 0.2746], ["O", "4a", 0, 0.4861, 0.6374]], "relaxed_in": "r²SCAN", "starting_structure": "a guess, made by putting other elements into another crystal's structure, and relaxing or resizing it with learned potentials"}, "values": {"bulk_modulus_GPa": null, "shear_modulus_GPa": null, "young_modulus_GPa": null, "poisson_ratio": null, "elastically_stable": null, "elastic_constants_GPa": null, "density_g_per_cm3": 5.83}, "measured": ["Measured on La2Zr2O7 (pyrochlore, Fd-3m): density 6.05 g/cm³ (ceramic, theoretical X-ray density, XRD lattice constant).", "Measured on La2Zr2O7 (pyrochlore, Fd-3m): density 6.0941 g/cm³ (ceramic, theoretical density from XRD cell, X-ray lattice parameter).", "Measured on La2Zr2O7 (Fd-3m): density 6.05 g/cm³."], "ground_state": {"method": "r²SCAN", "program": "dft", "energy_above_hull_meV_per_atom": 70, "magnetic_order": "none"}, "notes_on_the_results": {"notes": ["A strain of about 1% moves atoms by up to 0.16 Å, too far for the stresses to be taken as linear in it, so there are no reliable elastic constants. The crystal is very soft along that motion, or unstable. Atoms of the site O2, counting that element's sites in the structure's order, move furthest, one of them roughly along c, under the strain ε₁ = −1%, ε₄ = −1.5% (x along a and y in the plane of a and b).", "A linear fit to the stresses all the same gives, in GPa, C₁₁ = 304, C₁₂ = 87.5, C₁₃ = 94.6, C₂₂ = 120, C₂₃ = 48.0, C₃₃ = 187, C₄₄ = 19.8, C₅₅ = 86.6, C₆₆ = 72.7 (atoms relaxed under strains of about 1%, x along a and y in the plane of a and b). Hill's mean of those gives a bulk modulus of 107 GPa and a shear modulus of 52.8 GPa. These numbers may be far off, and don't count as results.", "The remaining notes are on the crystal's structure and ground state.", "The crystal lies 70 meV per atom above another structure of this formula, a measured one (COD 2002248) in space group Fd-3m."]}, "run_times": {"this_property": ["r²SCAN relaxation in a fixed cell for the elastic constants, 6 runs (22 atoms, 80 k-points): from 38 s to 65 s (both of those: 8 steps) on 16 vCPUs (AMD EPYC), summing to 5.2 min."]}}